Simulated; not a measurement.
{"formula": "CrTiTaO6", "space_group": "P-31c", "property": "magnetocrystalline anisotropy and orbital moments", "method": {"name": "r²SCAN with spin–orbit coupling, in the projected form, by second variation, without the spins' canting", "program": "dft", "known_error": "On insulators with first-row d³ or high-spin d⁵ ions in our tests, it missed the measured anisotropy by up to 0.35 meV per magnetic atom. On eight of those in the DFT code, second variation missed by up to 0.13 meV, which was half of that crystal's measured value, and gave the wrong sign for one with a tiny anisotropy. r²SCAN has no unique form for spins that can tilt. On 60 random magnets with small cells, in the DFT code but with older PAW data and coarser k-meshes, the spin–orbit part in its multicollinear form, which we trust less, differed from the projected form's by a median of 21%, and had the other sign for 6."}, "notes": ["In the calculated order, spins are opposed in all of the Cr–Cr pairs at 4.32 Å and in none at 5.05 Å. The real crystal's pattern can be another.", "Spin–orbit coupling is added to the collinear state by second variation. In r²SCAN the spin moments within atomic spheres are Cr ±2.46 μB. This calculation leaves out the U, so its moments and gap differ from the ground state's. Without spin–orbit coupling, and on a rough k-mesh, the gap is about 2.0 eV.", "The anisotropy is for 0 K, and includes the dipolar energy. We haven't tested the orbital moments against measurements.", "The remaining notes are on the crystal's structure and ground state.", "In our tests on oxides, the gap in r²SCAN with a U missed measured ones by 0.5 eV on average, and was about as often too wide as too narrow.", "r²SCAN+U can choose the wrong magnetic order, or give one to a crystal that really has none."], "caution": "Some of these results are doubtful; see the notes after them.", "structure": {"cell": {"a": 5.049, "c": 8.636}, "sites": [["Cr", "2b", 0, 0, 0], ["Ti", "2c", "1/3", "2/3", 0.25], ["Ta", "2d", "2/3", "1/3", 0.25], ["O", "12i", 0.0028, 0.3386, 0.1291]], "relaxed_in": "r²SCAN+U (U = 1 eV on Cr and 1.4 eV on Ti)", "starting_structure": "a calculated one from the Alexandria database"}, "values": {"anisotropy_constant_MJ_per_m3": -0.048, "anisotropy_energy_meV_per_magnetic_atom": -0.028, "easy_plane_at_right_angles_to": "c", "direction_is_clear_of_the_known_error": false, "orbital_moments_μB": {"spins along c": {"Cr": -0.033}, "spins along [1 −1 0]": {"Cr": -0.03}}}, "ground_state": {"method": "r²SCAN+U", "program": "dft", "energy_above_hull_meV_per_atom": 106, "magnetic_order": "antiferromagnetic"}, "notes_on_the_results": {"notes": ["The spins come out lying in the plane at right angles to c. Along c they cost 0.0284 meV per magnetic atom more, so K = −0.048 MJ/m³. K is less than semilocal functionals usually miss by in an insulator, so which direction is easier isn't settled.", "In meV per magnetic atom, the energy along [1 −1 0] less that along c is made of +0.0053 from spin–orbit coupling in second variation and −0.0337 from the dipolar fields between the atoms (without a sample's shape). Half the change in each element's spin–orbit energy is Cr +0.0036, Ti −0.0006, Ta +0.0023, O −0.0002. That splits what two elements cause together equally between them, and would add up to the first part if second order were exact.", "Orbital moments are means over a site's atoms, projected on orthogonalised (Löwdin) atomic orbitals, in second variation, and positive where parallel to the atom's spin.", "The dipolar part is summed over the spin density of the run without spin–orbit coupling. It leaves out each atom's field on itself, taking an atom to be all the points that lie nearest to it. With touching spheres as the atoms, it would be −0.0314 meV per magnetic atom, in place of −0.0337.", "In its projected form, r²SCAN sees the spin density only along the direction that is being tested, so a tilt of the spins away from that direction has no exchange field. Symmetry lets the spins cant when they lie along some of these directions. The projected form leaves out the energy of that canting, which can exceed the whole anisotropy, and reverse its sign. Second variation in the multicollinear form, which includes canting but can also give an ion a false anisotropy, above all one of spin ½, would make the whole energy along [1 −1 0] less that along c −0.051 meV per magnetic atom, in place of −0.028.", "The finest k-mesh has 600 points, with a smearing of 0.05 eV. The directions are compared by their free energies at that smearing. The PAW data and the cutoff, of 594 eV, are the defaults of the DFT code.", "The remaining notes are on the crystal's structure and ground state.", "Another structure of this formula, one from the Materials Project in space group P4_2nm, lies 106 meV per atom below the crystal."]}, "run_times": {"this_property": ["r²SCAN single point (18 atoms, 75 k-points, spin-polarised): 29 s on 4 vCPUs (Intel Xeon).", "NumPy and SciPy, dipolar sum over the spin density: 18 s on 4 vCPUs (Intel Xeon).", "r²SCAN single point with force-theorem magnetic anisotropy, continued from the converged state, 2 runs (18 atoms, 75 k-points, 600-point k-mesh for the non-self-consistent bands, spin-polarised): 5.4 to 6.0 min each on 4 vCPUs (Intel Xeon).", "Together these used 49 vCPU-minutes."]}}